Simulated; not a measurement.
{"formula": "YAgAu2Al2", "space_group": "P-3m1", "property": "electric field gradients and quadrupole couplings", "method": {"name": "r²SCAN", "program": "dft", "known_error": "These runs use's own PAW data, which differ from the ground state's."}, "notes": ["The gradients are for atoms at rest. Vzz is the tensor's principal value of largest size. A coupling is the size of eQVzz/h, for the isotope's tabulated quadrupole moment Q (Stone, IAEA, INDC(NDS)-0833, 2021).", "Spin–orbit coupling is left out, which can move the gradients at and beside Au. In our tests it moved some heavy elements' by next to nothing, and Bi's in Bi₂Se₃ by over half."], "caution": "Some of these results are doubtful; see the notes after them.", "values": {"sites": {"Y": {"Vzz_1e21_V_per_m2": -1.86, "asymmetry": 0.0}, "Ag": {"Vzz_1e21_V_per_m2": -0.22, "asymmetry": 0.0}, "Au": {"Vzz_1e21_V_per_m2": 10.8, "asymmetry": 0.0, "Vzz_axis": "along c (towards a neighbouring Al)", "isotope": "197Au", "quadrupole_coupling_size_MHz": 143, "highest_NQR_line_MHz": 71.6}, "Al": {"Vzz_1e21_V_per_m2": 2.18, "asymmetry": 0.0, "isotope": "27Al", "quadrupole_coupling_size_MHz": 7.72, "highest_NQR_line_MHz": 2.32}}}, "structure": {"cell": {"a": 4.398, "c": 6.813}, "sites": [["Y", "1a", 0, 0, 0], ["Ag", "1b", 0, 0, 0.5], ["Au", "2d", "1/3", "2/3", 0.266], ["Al", "2d", "1/3", "2/3", 0.6764]], "relaxed_in": "r²SCAN", "starting_structure": "a calculated one from the Alexandria database"}, "ground_state": {"method": "r²SCAN", "program": "dft", "energy_above_hull_meV_per_atom": 45, "magnetic_order": "none"}, "notes_on_the_results": {"notes": ["By Löwdin's projections in the DFT code, Au's d orbitals hold 9.58 electrons, and dxy + dx²−y² − (dxz + dyz)/2 − dz² is −0.04, with z along the axis of Vzz. These counts move charge from anions to cations, so they compare only between sites with like neighbours, and to about 0.03 electron. A positive imbalance makes Vzz more positive, but uneven p orbitals, which aren't counted, often outweigh it.", "The gradient at Au is less sure than the known error says. Those of linear gold(I) were 11 to 38% too small, and those of square-planar gold(III) up to 1.9 mm/s off, most of all where the measured one is near zero.", "At Y, Ag and Al, a coarser mesh of k-points may change the gradient by up to a quarter, or by 0.04 × 10²¹ V/m² where it is small."]}, "run_times": {"this_property": ["r²SCAN single point with electric field gradients (6 atoms, 3,600 k-points): 83 s on 4 vCPUs (Intel Xeon).", "r²SCAN single point with electric field gradients on a coarser k-mesh as a check (6 atoms, 2,250 k-points): 33 s on 4 vCPUs (Intel Xeon).", "r²SCAN single point (6 atoms, 972 k-points): 22 s on 4 vCPUs (AMD EPYC).", "Together these used 9.2 vCPU-minutes."]}}